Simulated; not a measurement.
{"formula": "Ca2Mg3Au2Al", "space_group": "Cm", "property": "Mössbauer parameters", "of": {"nucleus": "197Au"}, "method": {"name": "r²SCAN", "program": "dft", "known_error": "Those of linear gold(I) were 11 to 38% too small, and those of square-planar gold(III) up to 1.9 mm/s off, most of all where the measured one is near zero."}, "notes": ["Spin–orbit coupling is left out, which can move the gradients at and beside Au. In our tests it moved some heavy elements' by next to nothing, and Bi's in Bi₂Se₃ by over half.", "The line was fitted to shifts from −1.47 to +2.45 mm/s, so one outside that range may be further off."], "structure": {"cell": {"a": 10.604, "b": 4.336, "c": 7.965, "beta": 91.15}, "sites": [["Ca", "2a", 0, 0, 0], ["Ca", "2a", 0.1185, 0, 0.5169], ["Mg", "2a", 0.403, 0, 0.3094], ["Mg", "2a", 0.4097, 0, 0.7013], ["Mg", "2a", 0.7122, 0, 0.196], ["Au", "2a", 0.2806, 0, 0.9929], ["Au", "2a", 0.829, 0, 0.5146], ["Al", "2a", 0.7147, 0, 0.8127]], "relaxed_in": "r²SCAN", "starting_structure": "a calculated one from the Open Quantum Materials Database"}, "values": {"sites": {"Au1": {"isomer_shift_mm_per_s": null, "quadrupole_splitting_mm_per_s": 1.86, "Vzz_1e21_V_per_m2": 17.5, "asymmetry": 0.03, "Vzz_axis": "towards a neighbouring Ca"}, "Au2": {"isomer_shift_mm_per_s": null, "quadrupole_splitting_mm_per_s": -1.69, "Vzz_1e21_V_per_m2": -14.9, "asymmetry": 0.68, "Vzz_axis": "at 17° to its shortest bond (to Al)"}}}, "ground_state": {"method": "r²SCAN", "program": "dft", "energy_above_hull_meV_per_atom": 17, "magnetic_order": "none"}, "notes_on_the_results": {"notes": ["The parameters are for atoms at rest. Velocities are for the γ ray of 77.3 keV. The splitting has the sign of eQVzz, for the ground level's tabulated quadrupole moment Q of +547 mb (Stone, IAEA, INDC(NDS)-0833, 2021). A site's number counts its element's sites in the structure's order.", "At Au1 the isomer shift comes out as +5.76 mm/s.", "At Au2 the isomer shift comes out as +5.88 mm/s.", "By Löwdin's projections in the DFT code, Au1's d orbitals hold 9.70 electrons, and dxy + dx²−y² − (dxz + dyz)/2 − dz² is −0.02, with z along the axis of Vzz; Au2's d orbitals hold 9.73 electrons, and dxy + dx²−y² − (dxz + dyz)/2 − dz² is +0.02, with z along the axis of Vzz. These counts move charge from anions to cations, so they compare only between sites with like neighbours, and to about 0.03 electron. A positive imbalance makes Vzz more positive, but uneven p orbitals, which aren't counted, often outweigh it.", "The isomer shift is against a source in Pt, from the density at the nucleus by a straight line that is fitted to the measured shifts of 12 sites. It misses those by nearly a fifth of their range, so the shift isn't given as a value."]}, "run_times": {"this_property": ["r²SCAN single point with electric field gradients (8 atoms, 2,160 k-points): 54 s on 16 vCPUs (Intel Xeon).", "r²SCAN single point with electric field gradients on a coarser k-mesh as a check (8 atoms, 1,024 k-points): 97 s on 4 vCPUs (Intel Xeon).", "r²SCAN single point (8 atoms, 540 k-points): 21 s on 16 vCPUs (AMD EPYC).", "Together these used 26 vCPU-minutes."]}}